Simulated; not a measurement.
{"formula": "AgIn6Sn", "space_group": "P-1", "property": "Bader charges", "method": {"name": "r²SCAN, with Bader's analysis of the density", "program": "our DFT code", "known_error": "In our tests on over 100 crystals, our DFT code's and VASP's mean charges of an element differed by 0.01 e in the median, and by about 0.3 e at most, in perchlorates, where our DFT code's match a calculation with all the electrons."}, "notes": ["Sites are numbered by element in the order of the structure's list, and are given only where an element's atoms differ by 0.05 e or more.", "A Bader charge is not an oxidation state: in a salt it's usually smaller, and in an alloy it also counts how the atoms share the space.", "Our own script averages the atoms' charges, and gives any maximum of the density on a bond between two like atoms of a non-metal or metalloid to those atoms.", "Electrons between the atoms, as in an electride, count as an atom's unless the density has a maximum there.", "The values leave out spin–orbit coupling.", "The remaining notes are on the crystal's structure and ground state.", "r²SCAN puts grey tin, the reference for Sn, about 0.1 eV per atom too far below white tin, the metal (against the real difference in Mehl et al., arXiv:2010.07168). So a metal's formation energy can be about 0.1 eV too high for each Sn atom, as our fit to measured intermetallics also finds, with a wide scatter. That changes its energy above the hull only where elemental Sn is a competing phase."], "values": {"mean_charges_e": {"Ag": -0.47, "In": 0.13, "Sn": -0.28}, "charges_of_unlike_sites_e": {"In1": 0.16, "In2": 0.06, "In3": 0.16}, "mean_basin_volumes_Å3": {"Ag": 22.9, "In": 27.7, "Sn": 29.9}}, "structure": {"cell": {"a": 4.684, "b": 7.492, "c": 7.442, "alpha": 63.22, "beta": 73.3, "gamma": 72.32}, "sites": [["Ag", "1a", 0, 0, 0], ["In", "2i", 0.1248, 0.5447, 0.1996], ["In", "2i", 0.2241, 0.7897, 0.727], ["In", "2i", 0.4154, 0.95, 0.2448], ["Sn", "1h", 0.5, 0.5, 0.5]], "relaxed_in": "r²SCAN", "starting_structure": "a calculated one from the Alexandria database"}, "ground_state": {"method": "r²SCAN", "program": "our DFT code", "energy_above_hull_meV_per_atom": 70, "magnetic_order": "none"}, "run_times": {"this_property": ["Our DFT code, r²SCAN single point with Bader charges (8 atoms, 480 k-points): 13 s on 16 vCPUs (AMD EPYC)."]}}